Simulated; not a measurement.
{"formula": "PbGa2PaBr8", "space_group": "P2/m", "property": "band gap", "method": {"name": "HSE06, without phonons or spin–orbit coupling", "program": "dft", "known_error": "We have no test on such magnets, and in our tests on four magnetic dioxides of actinides HSE06 missed the measured gap by 0.3 eV on average."}, "notes": ["The least direct gap is taken within one spin.", "Spin–orbit coupling, which is left out, splits a partly filled f shell, and may change this gap markedly.", "Coordinates of k are in the reciprocal axes of the conventional cell.", "The remaining notes are on the crystal's structure and ground state.", "Few compounds of Pa have been made, so a missing competing phase is likelier than usual.", "A partly filled 5f shell has several states in r²SCAN, and a calculation can end in one that is up to 0.1 eV per atom above the lowest, with another gap and another ranking of the magnetic orders.", "r²SCAN puts the filled 5f levels of protactinium too high and the empty ones too low, so the real gap may be much wider than r²SCAN's, as it was by 1.5 to 2 eV in our tests of three dioxides.", "r²SCAN+rVV10 can choose the wrong magnetic order, or give one to a crystal that really has none."], "caution": "The crystal's structure or ground state is in some doubt; see the notes after the results.", "values": {"band_gap_eV": 2.92, "gap_type": "between opposite spins", "valence_top_at": "zone-boundary point k = (0.5, 0.5, 0)", "conduction_bottom_at": "zone-boundary point k = (0.5, 0, −0.5)", "least_direct_gap_eV": 2.98, "least_direct_gap_at": "zone-boundary point k = (0.5, 0, 0)", "band_gap_with_spin_orbit_eV": null}, "structure": {"cell": {"a": 6.832, "b": 8.779, "c": 7.102, "beta": 92}, "sites": [["Pb", "1a", 0, 0, 0], ["Ga", "2l", 0.5, 0.236, 0.5], ["Pa", "1b", 0, 0.5, 0], ["Br", "2m", 0.2504, 0, 0.3521], ["Br", "2n", 0.2165, 0.5, 0.3339], ["Br", "4o", 0.2443, 0.2662, 0.8624]], "relaxed_in": "r²SCAN+rVV10", "starting_structure": "a calculated one from the Alexandria database"}, "ground_state": {"method": "r²SCAN+rVV10", "program": "dft", "energy_above_hull_meV_per_atom": 85, "band_gap_eV": 1.15, "band_gap_with_spin_orbit_eV": 0.93, "magnetic_order": "ferromagnetic", "kind_of_order_is_decided_in_this_method": false}, "notes_on_the_results": {"notes": ["The valence top is in the minority spin, and the conduction bottom in the other.", "HSE06 with spin–orbit coupling isn't set up here for magnets. The change that the coupling makes in r²SCAN+rVV10 would leave a gap of 2.70 eV, but what it does to this partly filled shell there needn't hold in HSE06.", "The remaining notes are on the crystal's structure and ground state.", "The ground state's moments on protactinium are the spins alone, without the orbital moments that spin–orbit coupling brings. The real moments on protactinium, and their order, may be quite different, or they may vanish.", "The magnetic order is undecided, since the lowest states are too close to rank with confidence.", "The gap depends on the order: in r²SCAN+rVV10 and on the same k-points, another state, with opposed spins and no net moment, has a gap that is 0.07 eV wider."]}, "run_times": {"this_property": ["HSE06 single point with band energies, 2 runs (12 atoms, 20 k-points, bands at 8 k-points, spin-polarised): 5.5 to 6.7 min each on 16 vCPUs.", "PBEsol+U single point, 2 runs (12 atoms, 8 k-points, spin-polarised): 16 to 34 s each on 4 vCPUs (Intel Xeon).", "PBEsol+U search for the lowest filling of the orbitals (12 atoms, 8 k-points, spin-polarised, light settings): 52 s on 4 vCPUs (Intel Xeon).", "Together these used 3.4 vCPU-hours."]}}